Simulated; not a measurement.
{"formula": "Na4NiTeO6", "space_group": "P-1", "property": "band gap and magnetic moments under pressure", "method": {"name": "r²SCAN+U (U = 2.4 eV on Ni), from cells of slightly less and more volume with the shape and atoms relaxed, at 0 K", "program": "dft", "known_error": "In our tests of r²SCAN on nine mostly stiff crystals without moments, the gap's dE/d ln V was on average 1.0 eV from the measured one and its dE/dP 7 meV per GPa, though a soft crystal's error per GPa can be many times that, and those tests say nothing of a magnet's slopes."}, "notes": ["The slopes leave out spin–orbit coupling, which can change them.", "The remaining notes are on the crystal's structure and ground state.", "In our tests on oxides of divalent Mn or Ni, the gap in r²SCAN with a U was mostly too narrow, by up to 1.8 eV.", "r²SCAN+U can choose the wrong magnetic order, or give one to a crystal that really has none."], "caution": "The crystal's structure or ground state is in some doubt; see the notes after the results.", "structure": {"cell": {"a": 5.4, "b": 5.638, "c": 9.531, "alpha": 73.18, "beta": 89.73, "gamma": 80.6}, "sites": [["Na", "1a", 0, 0, 0], ["Na", "1f", 0.5, 0, 0.5], ["Na", "2i", 0.0072, 0.9938, 0.6568], ["Na", "2i", 0.2479, 0.4964, 0.9198], ["Na", "2i", 0.4802, 0.9944, 0.8307], ["Ni", "2i", 0.2499, 0.4973, 0.5827], ["Te", "2i", 0.2519, 0.5064, 0.2559], ["O", "2i", 0.0826, 0.287, 0.7678], ["O", "2i", 0.1272, 0.3041, 0.4441], ["O", "2i", 0.152, 0.288, 0.156], ["O", "2i", 0.3546, 0.7255, 0.08], ["O", "2i", 0.3747, 0.699, 0.3786], ["O", "2i", 0.4129, 0.7003, 0.6995]], "relaxed_in": "r²SCAN+U (U = 2.4 eV on Ni)", "starting_structure": "a measured one from the Crystallography Open Database"}, "values": {"gap_slope_with_pressure_meV_per_GPa": 38.6, "gap_slope_with_log_volume_eV": -3.26, "least_direct_gap_slope_with_log_volume_eV": -3.45, "log_moment_slope_with_log_volume": -0.01, "hydrostatic_bulk_modulus_GPa": 84.5}, "ground_state": {"method": "r²SCAN+U", "program": "dft", "energy_above_hull_meV_per_atom": 0, "band_gap_eV": 2.82, "band_gap_with_spin_orbit_eV": 2.82, "magnetic_order": "ferromagnetic", "kind_of_order_is_decided_in_this_method": false}, "notes_on_the_results": {"notes": ["With 2% less and more volume (steps of 0.02 in ln V), and the shape and atoms relaxed, in the same magnetic order, the pressure changes by +1.78 and −1.60 GPa, which is a bulk modulus of 84.5 GPa. Each 1% of volume changes a by 0.26%, b by 0.41% and c by 0.35%, and the angles too.", "The r²SCAN+U gap changes by +66 meV when squeezed and by −65 meV when stretched, so dE/d ln V is −3.26 eV and dE/dP is 38.6 meV per GPa.", "The least direct gap changes by +69 meV when squeezed and by −69 meV when stretched, so its dE/d ln V is −3.45 eV and its dE/dP is 40.8 meV per GPa.", "The integral of the spin density's size, which is 0.17 μB per atom, changes by +0.02% when squeezed and by −0.02% when stretched, so d ln m/d ln V is −0.01. The net moment doesn't change.", "The remaining notes are on the crystal's structure and ground state.", "The magnetic order is undecided, since the lowest states are too close to rank with confidence.", "The gap depends on the order: in r²SCAN+U and on the same k-points, another state, with opposed spins and no net moment, has a gap that is 0.07 eV wider."]}, "run_times": {"this_property": ["r²SCAN+U relaxation in a fixed cell, 9 runs (24 atoms, 168 k-points, spin-polarised): from 49 s (1 step) to 3.6 min (5 steps) on 16 vCPUs, summing to 14 min.", "r²SCAN+U single point with band energies, 3 runs (24 atoms, 168 k-points, spin-polarised): from 31 s (bands at 70 k-points) to 47 s (bands at 62 k-points) on 16 vCPUs, summing to 1.9 min.", "Together these used 4.2 vCPU-hours."]}}